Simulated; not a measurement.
{"formula": "CaUAs2", "space_group": "R-3m", "property": "effective masses", "method": {"name": "r²SCAN+rVV10 without spin–orbit coupling or phonons, as the bare bands' conductivity masses, averaged over each edge's carriers at 300 K", "program": "The DFT code and BoltzTraP2 26.3.1", "known_error": "We have no test on magnets or on bands as narrow as its holes', whose masses depend strongly on the functional, and whose real carriers often hop as small polarons."}, "notes": ["A carrier's mass is the harmonic mean over directions.", "The distance to the next band is the least at one k-point, among the states within 0.1 eV of the edge.", "The masses are averaged over magnetic domains.", "The moments are held in their order, which a real crystal may have lost at 300 K. Another order, even of nearly the same energy, can halve or double a heavy mass.", "The magnetic cell is 4 times as large as the crystal's primitive cell. That folds the bands, so the next band can be the same one, brought from another wavevector.", "In reality an actinide's 5f bands are much changed by spin–orbit coupling and by correlation, which are left out, so the figures for any edge that is made of them are only a rough guide.", "The remaining notes are on the crystal's structure and ground state.", "A partly filled 5f shell has several states in r²SCAN, and a calculation can end in one that is up to 0.1 eV per atom above the lowest, with another gap and another ranking of the magnetic orders.", "The ground state's moments on uranium are the spins alone, without the orbital moments that spin–orbit coupling brings. The real moments on uranium, and their order, may be quite different, or they may vanish.", "The ground state's two gaps alone don't show whether spin–orbit coupling has inverted the bands.", "r²SCAN+rVV10 can choose the wrong magnetic order, or give one to a crystal that really has none."], "caution": "Some of these results are doubtful; see the notes after them.", "structure": {"cell": {"a": 4.181, "c": 20.506}, "sites": [["Ca", "3a", 0, 0, 0], ["U", "3b", 0, 0, 0.5], ["As", "6c", 0, 0, 0.2447]], "relaxed_in": "r²SCAN+rVV10", "starting_structure": "a calculated one from the Alexandria database"}, "values": {"electron_mass_mₑ": 1.8, "electron_masses_by_direction_mₑ": {"in the ab plane": 1.4, "along c": 4.7}, "electron_density_of_states_mass_mₑ": 3.9, "effective_density_of_conduction_states_at_300_K_per_cm3": 2e+20, "distance_to_the_next_conduction_band_of_its_spin_eV": 0.0, "hole_mass_mₑ": 3.2, "hole_masses_by_direction_mₑ": {"in the ab plane": 2.3, "along c": 12}, "hole_density_of_states_mass_mₑ": 4.7, "effective_density_of_valence_states_at_300_K_per_cm3": 2.6e+20, "distance_to_the_next_valence_band_of_its_spin_eV": 0.0}, "ground_state": {"method": "r²SCAN+rVV10", "program": "dft", "energy_above_hull_meV_per_atom": 0, "magnetic_order": "antiferromagnetic"}, "notes_on_the_results": {"notes": ["Spin–orbit coupling, which is left out, takes much of r²SCAN+rVV10's gap, so the real masses may be far from these, and even several times lighter.", "The gap of these bands, 0.12 eV, is well under HSE06's, 0.31, so their edges may be other states than the real ones, or have other shapes.", "The remaining notes are on the crystal's structure and ground state.", "In its magnetic order, a distortion strains the crystal by up to 0.5%, which is averaged out in the structure that is given.", "In r²SCAN+rVV10, a gap as narrow as this crystal's is often half the real one, or less."]}, "run_times": {"this_property": ["r²SCAN+rVV10 single point with band energies, 7 runs (16 atoms, 512 k-points, spin-polarised): from 65 s (bands at 2 k-points) to 2.5 min (bands at 264 k-points) on 16 vCPUs (AMD EPYC), summing to 12 min.", "BoltzTraP2, band interpolation and Boltzmann transport (16 atoms, 14 bands, 803 irreducible k-points): 21 s on 4 vCPUs (AMD EPYC).", "Together these used 3.3 vCPU-hours."]}}